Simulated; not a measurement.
{"fragment": "SiH3SiHSiH3", "formula": "Si3H7", "covered_by": "Cl*, 10 in the cell, or 8.1 a nm²", "face": "tetragonal MoSi₂(112)", "about": "Part of a network of reactions for the thermal atomic layer deposition of MoSi2 on itself. The slab was cut from the crystal at rev-vdW-DF2's lattice (a = 3.215, c = 7.867 Å), and is 8.3 Å thick, with its lowest 57% of atoms held and Si outermost. In rev-vdW-DF2 it had the lowest surface energy of 19 endings of 9 low-index faces that aren't polar, each in its smallest cell, at chemical potentials midway between those of the film's equilibria with its two neighbouring solids. In rev-vdW-DF2's tests of this slab with Cl, CO and an adatom, a finer k-mesh than the energies' moved an energy of adsorption by up to 0.02 eV (1.8%), a wider cell (where the site was the same) by 0.03 eV (2.3%), and more held layers by 0.09 eV (7.4%), where the percentages are of those energies' mean size. Its outer atoms shift off their symmetric places, in patterns that lie within 0.02 eV a cell of one another. The film is taken to be this form of the crystal, though it may grow in another, or be amorphous.", "method": "Plane-wave PAW DFT in our DFT code. rev-vdW-DF2 made the structures and vibrations, from starts that learned potentials proposed, and r²SCAN+rVV10, optB88-vdW and RPBE are single points on those structures. optB88-vdW is close kin to rev-vdW-DF2, so their agreement shows little. RPBE has no dispersion, so it binds large fragments too weakly, to the slab and to each other. A star marks what is adsorbed. Energies are electronic, with no zero-point energy unless they say so. PET-MAD ran with D3 dispersion. The slab is Mo24Si60, with its lowest 48 atoms held, in a cell of 1.24 nm² by 27.5 Å, with a dipole correction. Its k-mesh is 2×2 shifted for structures and 3×3 for energies, which are extrapolated from a Gaussian smearing of 0.2 eV. Each energy had a search for lower electronic states. rev-vdW-DF2's also tested for a magnet, and the other methods have spin only where it found one. In a bond or a structure the slab's atoms are marked (s) and the layer's (l), and z is from the slab's highest atom under the layer alone. Atoms count as bonded within 1.22 times the sum of their covalent radii plus 0.1 Å, and hollows of different stacking aren't told apart. Wavenumbers are with the slab held still, so by the reduced mass the stretch of a bond to one of its atoms is too low, by up to about half where that atom is much the lighter. The layer is held still too, so the stretch of a heavy atom's bond to one of its light atoms can be several times too low. The layer's copies are spectators, and whatever the equation names is added to them. Every structure has that same count, which stay whole on the slab but are arranged anew, and its energy is taken against the layer alone, as its own search arranged it, which needn't be the lowest way. What is added can squeeze the spectators into the rest of a small cell, which can cost more than on a wide face at this coverage. Only a metal atom that is added, bare or in a complex, may bond to spectators, and not if one of its ligands is their like. Any other bond to one counts as another species, and so as another step. Whether such a layer would form, or last at a process's temperature, isn't tested here.", "the_layer_alone_in_rev-vdW-DF2": {"copies_by_their_bonds": {"Cl to 1 Si": 7, "Cl to 1 Mo and 1 Si": 3}, "it_rebuilds_the_face": "It moves atoms of the slab by up to about 1.3 Å."}, "known_errors": ["Against 9 binding energies of H, O and small molecules on Ru, Rh and Ir, derived from measurements, the mean absolute error was 0.33 eV (29% of the mean size) in rev-vdW-DF2, 0.49 (43%) in r²SCAN+rVV10, 0.33 (29%) in optB88-vdW and 0.29 (25%) in RPBE. In rev-vdW-DF2, all of them were too strong. RPBE's error is mostly that of NH₃ and two alkanes, which it binds too weakly or not at all. In rev-vdW-DF2, 7 differences between them of over 0.2 eV (0.61 on average) were 25% off, and 100% had the right sign. So rev-vdW-DF2 missed our pass mark (0.2 eV and 25%, with differences under 50% off and 85% right in sign). Trends between faces are barely tested. No measured case had a halogen, a precursor or a large ligand, or was on Mo or a compound.", "That check is of clean faces. Among spectators only two values were checked, water's binding among O on Ru and CO's barrier to burning among O on Rh (with 0.44 of a layer, against the measured 0.5), and the mean absolute error was 0.18 eV (20% of the mean size) in rev-vdW-DF2, 0.33 (37%) in r²SCAN+rVV10, 0.18 (21%) in optB88-vdW and 0.27 (30%) in RPBE. These are too few for a pass.", "A lower arrangement may exist. A fragment that is no step's reactant has seldom had such a start.", "Of 161 random states and tops on covered faces, a search twice as long from another seed found one lower by over 0.1 eV for 29 (18%), by 1.12 eV at most, and only a higher one for 25. It found one for 1 of the 2 that had none.", "In 14 random cases with no spin in the narrower cells, VASP's r²SCAN+rVV10 gave the saddles' heights over their two ends within 0.008 eV of this program's on average (1.0% of their mean size), and 0.04 eV at worst."], "search": "The learned potential PET-MAD relaxed 124 starts, and then 64 changes to the lowest. Some were set aside, as it bonded to a spectator (16 starts); a spectator rose out of contact with the slab (9 starts); one of the slab's atoms left its site (6 starts); it broke up (1 start). Another learned potential relaxed the lowest again. DFT relaxed 3 of the proposed structures.", "reaction": "3 SiH4(g) → SiH3SiHSiH3* + 2.5 H2(g)", "its_energy_eV": {"covered": {"rev-vdW-DF2": -0.32, "r²SCAN+rVV10": -0.15, "optB88-vdW": -0.48, "RPBE": 1.02, "range": "1.50 eV, 305% of their mean size (0.33 eV without RPBE)", "signs": "differ, but only by RPBE's"}, "clean": {"rev-vdW-DF2": -1.08, "r²SCAN+rVV10": -1.09, "optB88-vdW": -1.12, "RPBE": -0.27}}, "rise_from_the_clean_face_eV": {"rev-vdW-DF2": 0.76, "r²SCAN+rVV10": 0.94, "optB88-vdW": 0.63, "RPBE": 1.3, "range": "0.67 eV, 74% of their mean size (0.31 eV without RPBE)", "signs": "agree"}, "in_rev-vdW-DF2": {"bonded": "Si to 1 Si", "bonded_on_the_clean_face": "Si to 1 Si", "bonds_to_the_slab_Å": {"Si5–Si(s)": [2.38]}, "own_bonds_Å": {"Si1–H2": 1.49, "Si1–H3": 1.49, "Si1–H4": 1.5, "Si1–Si5": 2.36, "Si5–H6": 1.5, "Si5–Si7": 2.36, "Si7–H8": 1.49, "Si7–H9": 1.5, "Si7–H10": 1.48}, "bader_charge_e": 0.22, "bader_charges_e": {"Si1": 1.99, "Si5": 0.64, "Si7": 2.03}, "work_function_eV": {"the_layer_alone": 5.7, "with_it": 5.63}, "wavenumbers_cm-1": "51 56 66 96 109 136 202 220 281 399 413 443 482 501 530 638 656 821 846 906 911 916 922 2128 2142 2151 2156 2161 2176 2215", "to_the_nearest_spectators_Å": ["H6–Cl(l) 2.58", "H3–Cl(l) 2.83", "H10–Cl(l) 3.18"], "structure_Å": "Si1 0.00 0.00 2.69; H2 0.06 -1.39 3.23; H3 -1.19 0.16 1.81; H4 -0.12 0.96 3.84; Si5 2.03 0.61 1.67; H6 1.98 2.10 1.57; Si7 3.68 0.08 3.28; H8 4.31 1.35 3.77; H9 2.94 -0.55 4.42; H10 4.72 -0.86 2.81; Si(s) 2.31 0.16 -0.65; Cl(l) 2.03 4.66 1.82; Cl(l) -3.34 1.19 0.30; Cl(l) 5.97 -2.32 0.28"}, "notes_on_the_results": {"doubts": ["SiH3SiHSiH3*, with the layer, moves an atom of the slab by about 1.9 Å, so it doesn't simply lie on the face as that was cut."]}, "run_times": ["a search for a fragment's layers with the learned potential PET-MAD (102 atoms): 1,778 s on 16 vCPUs (AMD EPYC).", "anneals by molecular dynamics, and relaxations with a learned potential, and not DFT (94 atoms): 93 s on one shared H100.", "relaxations with a learned potential, and not DFT, 2 runs (94 to 104 atoms): 1 s each on one shared H100.", "rev-vdW-DF2 relaxation of a slab in our DFT code, 8 runs (94 to 104 atoms): 45 to 122 s each on 16 vCPUs (AMD EPYC).", "rev-vdW-DF2 single point on a slab in our DFT code, with a search for lower electronic states, 4 runs (94 to 104 atoms): 84 to 444 s each on 16 vCPUs (AMD EPYC, Intel Xeon).", "a search for a fragment's poses with the learned potential PET-MAD (94 atoms): 587 s on 16 vCPUs (AMD EPYC).", "a search for a fragment's poses among spectators with the learned potential PET-MAD (104 atoms): 1,090 s on 16 vCPUs (Intel Xeon).", "r²SCAN+rVV10 single point on a slab in our DFT code, with a search for lower electronic states, 2 runs (94 to 104 atoms): 365 to 399 s each on 16 vCPUs (Intel Xeon).", "optB88-vdW single point on a slab in our DFT code, with a search for lower electronic states, 2 runs (94 to 104 atoms): 60 to 72 s each on 16 vCPUs (Intel Xeon).", "RPBE single point on a slab in our DFT code, with a search for lower electronic states, 2 runs (94 to 104 atoms): 41 to 71 s each on 16 vCPUs (AMD EPYC, Intel Xeon).", "rev-vdW-DF2 force constants of an adsorbate by finite differences in our DFT code, 2 runs (104 atoms): 771 to 838 s each on 16 vCPUs (Intel Xeon)."]}